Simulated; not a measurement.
{"formula": "K2MnBr2Cl2", "space_group": "Immm", "property": "magnetic ground state among collinear orders", "method": {"name": "r²SCAN+U+rVV10 (U = 1.7 eV on Mn)", "program": "dft", "known_error": "On oxides and halides with a U in our tests, it told rightly whether a magnet has a net moment or is an antiferromagnet in 158 of 184, missed measured ordered moments by 0.3 μB on average, and gave an order to 10 of 11 that really have none. Its competing phases and elements may have used any of our builds. Put on one zero, their energies agreed within 0.13 meV per atom in nine of ten, but about one magnetic run in fifty ended in another state."}, "notes": ["The moments are spins alone, and a site's is that within a sphere whose radius is about 0.4 of its atom's shortest bond.", "In our tests on five chlorides and bromides, the gap in r²SCAN with a U was up to 1.5 eV too narrow."], "caution": "Some of these results are doubtful; see the notes after them.", "values": {"magnetic_order": "antiferromagnetic", "kind_of_order_is_decided_in_this_method": true, "net_moment_μB_per_formula_unit": 0.0, "site_moments_μB": {"Mn": [4.43, -4.43]}, "list_of_orders": [{"order": "the ground state's order (spins opposed in all of the Mn–Mn pairs at 4.10 Å, all at 7.18 Å and half at 7.92 Å)", "energy_meV_per_magnetic_atom": -3.1}, {"order": "spins opposed in all of the Mn–Mn pairs at 4.10 Å, none at 7.18 Å and half at 7.92 Å", "energy_meV_per_magnetic_atom": -2.5}, {"order": "spins opposed in none of the Mn–Mn pairs at 4.10 Å, all at 7.18 Å and half at 7.92 Å", "energy_meV_per_magnetic_atom": -1.0}, {"order": "spins opposed in none of the Mn–Mn pairs at 4.10 Å, none at 7.18 Å and all at 7.92 Å", "energy_meV_per_magnetic_atom": -0.2}, {"order": "parallel spins", "energy_meV_per_magnetic_atom": 0}]}, "structure": {"cell": {"a": 4.104, "b": 7.179, "c": 13.508}, "sites": [["K", "4i", 0, 0, 0.3442], ["Mn", "2b", 0, 0.5, 0.5], ["Br", "4g", 0, 0.257, 0], ["Cl", "4j", 0.5, 0, 0.1813]], "relaxed_in": "r²SCAN+U+rVV10 (U = 1.7 eV on Mn)", "starting_structure": "a calculated one from the Alexandria database"}, "ground_state": {"method": "r²SCAN+U+rVV10", "program": "dft", "energy_above_hull_meV_per_atom": 47}, "notes_on_the_results": {"notes": ["By their coarse meshes of k-points, the list's energies can be several meV off.", "Spins are opposed in all of the Mn–Mn pairs at 4.10 Å. The spins form alternating (110) layers, 3.6 Å apart.", "This is the lowest state found from five collinear starts. The list's distances and energies, per Mn, are from rougher runs with fewer k-points, on the structure relaxed from parallel spins. With the full k-points, and relaxed only where that promised a gain, this state lies 3.0 meV per Mn below parallel spins. Relaxing this order promised next to no gain, so its structure is the one to which the parallel start relaxed."]}}